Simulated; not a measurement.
{"material": "amorphous Sc₀.₆Mg₀.₄O₁.₃ on InGaSb₂", "family": "amorphous insulators on silicon, germanium and other cubic channels", "design": {"channel": "InGaSb2", "host": "Sc", "guest": "Mg", "share": 0.4, "nitrogen": 0}, "what": "one cell of amorphous Sc₀.₆Mg₀.₄O₁.₃", "formula": "Mg20Sc30O65", "method": "Quenched from the melt with the learned potential PET-MAD, which also gave the vibrations, and relaxed with its cell in r²SCAN (our DFT code). The gap with vibrations is from one snapshot, so its difference from the gap at rest is noisy. A gap is at Γ. It passes over one filled level for every 20 anions, and up to as many empty ones that are spread over fewer than ten atoms. The optical permittivity is from r²SCAN in VASP.", "check_against_measurements": {"summary": "This method failed its check, against internal photoemission from one group on 12 channels and photoemission from seven groups on silicon. Between channels, a change in the insulator's conduction edge over the channel's valence edge was 0.68 eV off (root mean square), where 0.5 was allowed and predicting no change gives 0.70. A change of insulator was 0.69 eV off for electrons, against 0.64, and 0.87 for holes, against 0.92. Without silica, both were about twice as far off as predicting no change. Against internal photoemission, the conduction edges of insulators other than silica lay 0.5 eV too low on silicon, on average, and 0.5 eV too high on germanium. Barriers for holes were 0.7 eV too high on average, and Al₂O₃'s and HfO₂'s on silicon 0.9 to 2.3 eV too high. Nine of the alloy channels weren't compared, SiGe among them. The channel's gap, which the barrier for electrons subtracts, is unchecked, as are the density, the permittivity and the bonds.", "properties": {}}, "caveats": ["By our own rule, a cell is partly crystallised if its cations' strongest Bragg peak is over half a perfect crystal's. Glassy ones have 0.15 to 0.4 of it, and some lie between.", "The hybrid's gaps of these glasses can miss those of real films by about 2 eV either way. Silica's is 9.9 eV against a measured 8.9 (Afanas'ev and Stesmans, 2000)."], "quench_ps": 14.1, "partly_crystallised": true, "density_g_cm3": 3.446, "optical_permittivity_zz": 3.689, "gap_ev": {"r2scan": 4.371, "hse06": 5.421, "dielectric_dependent_pbe0": 6.356, "dielectric_dependent_pbe0_with_vibrations": 6.096}, "cations": {"Mg": {"anions_around": 5.15, "median_bond_angstrom": 2.052}, "Sc": {"anions_around": 5.733, "median_bond_angstrom": 2.1}}, "largest_force_left_ev_angstrom": 0.026, "structure_from_learned_potential": {"lattice_angstrom": [[11.142, 0.0, 0.0], [0.0, 11.142, 0.0], [0.0, 0.0, 11.142]], "sites_fractional": [["O", 0.5021, 0.4574, 0.7879], ["Sc", 0.7921, 0.6119, 0.3206], ["Sc", 0.9108, 0.1368, 0.0493], ["O", 0.046, 0.1933, 0.1559], ["Sc", 0.9458, 0.4178, 0.986], ["O", 0.3247, 0.5472, 0.1985], ["Sc", 0.5811, 0.8745, 0.6788], ["Mg", 0.3587, 0.7301, 0.5758], ["O", 0.4581, 0.3826, 0.0766], ["O", 0.2995, 0.7106, 0.7559], ["O", 0.3828, 0.8488, 0.3903], ["O", 0.2816, 0.5111, 0.9492], ["O", 0.8365, 0.0075, 0.2618], ["O", 0.5466, 0.4107, 0.5465], ["O", 0.0619, 0.6367, 0.806], ["Sc", 0.0564, 0.3382, 0.2701], ["Sc", 0.2211, 0.5492, 0.7837], ["O", 0.0137, 0.9715, 0.0939], ["O", 0.9614, 0.5844, 0.3471], ["Sc", 0.5204, 0.8166, 0.0535], ["Sc", 0.8879, 0.2488, 0.4564], ["Mg", 0.2892, 0.652, 0.0501], ["Sc", 0.6964, 0.1172, 0.615], ["Sc", 0.8342, 0.9402, 0.4292], ["Mg", 0.7467, 0.3361, 0.1878], ["O", 0.1016, 0.9274, 0.726], ["Mg", 0.5445, 0.2605, 0.4341], ["Mg", 0.191, 0.2217, 0.812], ["Mg", 0.2482, 0.41, 0.0942], ["Sc", 0.4401, 0.3391, 0.656], ["O", 0.4595, 0.9017, 0.9043], ["O", 0.2275, 0.0359, 0.5013], ["O", 0.86, 0.5675, 0.9446], ["O", 0.122, 0.5145, 0.6231], ["O", 0.6318, 0.2087, 0.2066], ["Mg", 0.1815, 0.8736, 0.1126], ["O", 0.5149, 0.1745, 0.6044], ["O", 0.5563, 0.7214, 0.5558], ["O", 0.3564, 0.5876, 0.4557], ["Sc", 0.0912, 0.6118, 0.4682], ["O", 0.7552, 0.2429, 0.74], ["Mg", 0.7227, 0.4, 0.5903], ["O", 0.7133, 0.2453, 0.4835], ["O", 0.1621, 0.7245, 0.3049], ["Mg", 0.349, 0.6949, 0.2984], ["O", 0.0075, 0.3861, 0.8279], ["O", 0.2069, 0.002, 0.249], ["O", 0.9844, 0.1339, 0.8865], ["Sc", 0.1419, 0.3449, 0.5684], ["Mg", 0.0233, 0.0445, 0.2695], ["Mg", 0.862, 0.8776, 0.1049], ["Mg", 0.9846, 0.6972, 0.9437], ["O", 0.2523, 0.2577, 0.9749], ["O", 0.9244, 0.3655, 0.5883], ["O", 0.9386, 0.6764, 0.5944], ["Sc", 0.1904, 0.8748, 0.4082], ["O", 0.6576, 0.9516, 0.5231], ["Mg", 0.4083, 0.0786, 0.9268], ["Sc", 0.2109, 0.1338, 0.0949], ["O", 0.553, 0.6342, 0.019], ["O", 0.2578, 0.2863, 0.2324], ["Sc", 0.3708, 0.0686, 0.6037], ["Sc", 0.0445, 0.9669, 0.8956], ["O", 0.6697, 0.0135, 0.7723], ["O", 0.4292, 0.1315, 0.3509], ["Sc", 0.3999, 0.9801, 0.2555], ["Mg", 0.9336, 0.2473, 0.7437], ["O", 0.3104, 0.2983, 0.5041], ["O", 0.0903, 0.1985, 0.6686], ["O", 0.7096, 0.5112, 0.1794], ["O", 0.5141, 0.2147, 0.8916], ["O", 0.8822, 0.7057, 0.156], ["Sc", 0.4604, 0.2439, 0.1926], ["O", 0.7538, 0.0498, 0.0137], ["Mg", 0.6804, 0.0462, 0.1819], ["O", 0.18, 0.7583, 0.5414], ["Sc", 0.3204, 0.4362, 0.3674], ["O", 0.3135, 0.0868, 0.7698], ["O", 0.5671, 0.9176, 0.2262], ["Sc", 0.5776, 0.8171, 0.3926], ["O", 0.7628, 0.7743, 0.4051], ["O", 0.0682, 0.4592, 0.123], ["O", 0.4047, 0.8989, 0.6479], ["Sc", 0.9484, 0.5198, 0.7103], ["O", 0.8776, 0.0792, 0.5561], ["Sc", 0.7397, 0.6409, 0.0525], ["O", 0.8819, 0.3291, 0.2969], ["O", 0.1411, 0.442, 0.3992], ["Mg", 0.2506, 0.1703, 0.3807], ["O", 0.7246, 0.5432, 0.4678], ["Sc", 0.6826, 0.1717, 0.8863], ["O", 0.4929, 0.3928, 0.3134], ["O", 0.8197, 0.2943, 0.0244], ["O", 0.1233, 0.7187, 0.0507], ["O", 0.0168, 0.9363, 0.4224], ["O", 0.2771, 0.3654, 0.7425], ["Sc", 0.0629, 0.0465, 0.5793], ["Mg", 0.6178, 0.5855, 0.8014], ["Sc", 0.7562, 0.6746, 0.5892], ["Mg", 0.0734, 0.7604, 0.6807], ["O", 0.5435, 0.6619, 0.3009], ["Mg", 0.5407, 0.559, 0.457], ["O", 0.2171, 0.9773, 0.9644], ["O", 0.067, 0.2006, 0.4102], ["Sc", 0.4074, 0.3702, 0.9088], ["O", 0.7021, 0.8184, 0.0402], ["O", 0.6804, 0.7549, 0.7654], ["Sc", 0.0475, 0.6341, 0.1971], ["Sc", 0.3046, 0.8883, 0.8044], ["Mg", 0.7435, 0.8908, 0.8818], ["O", 0.3535, 0.8001, 0.134], ["O", 0.3951, 0.0916, 0.1059], ["Sc", 0.5178, 0.5221, 0.1748], ["O", 0.7602, 0.5327, 0.7045], ["O", 0.9112, 0.8498, 0.9117]]}, "structure_after_r2scan": {"lattice_angstrom": [[10.855, -0.006, -0.404], [-0.006, 10.973, -0.081], [-0.404, -0.081, 11.646]], "sites_fractional": [["O", 0.6033, 0.4918, 0.8675], ["Sc", 0.7729, 0.6082, 0.3084], ["Sc", 0.9317, 0.0871, 0.0426], ["O", 0.026, 0.1775, 0.1667], ["Sc", 0.9721, 0.3874, 0.9662], ["O", 0.3084, 0.5493, 0.2036], ["Sc", 0.5914, 0.8749, 0.656], ["Mg", 0.3658, 0.7212, 0.5726], ["O", 0.4302, 0.3762, 0.0885], ["O", 0.3118, 0.7107, 0.7414], ["O", 0.3862, 0.8551, 0.377], ["O", 0.2724, 0.5339, 0.9517], ["O", 0.8223, 0.0642, 0.3261], ["O", 0.5519, 0.423, 0.5902], ["O", 0.0729, 0.6359, 0.792], ["Sc", 0.0422, 0.336, 0.2608], ["Sc", 0.2405, 0.5496, 0.7778], ["O", 0.9605, 0.9394, 0.1564], ["O", 0.9495, 0.5929, 0.3392], ["Sc", 0.5156, 0.8106, 0.0595], ["Sc", 0.8605, 0.2296, 0.4266], ["Mg", 0.275, 0.6635, 0.0656], ["Sc", 0.6896, 0.1223, 0.6156], ["Sc", 0.8344, 0.9444, 0.4482], ["Mg", 0.7545, 0.323, 0.1557], ["O", 0.1213, 0.9241, 0.7159], ["Mg", 0.5031, 0.2734, 0.4742], ["Mg", 0.2088, 0.2608, 0.823], ["Mg", 0.2399, 0.4157, 0.0916], ["Sc", 0.5412, 0.341, 0.7398], ["O", 0.4517, 0.9092, 0.9258], ["O", 0.2401, 0.0376, 0.5068], ["O", 0.8599, 0.553, 0.9337], ["O", 0.1495, 0.5002, 0.6161], ["O", 0.6322, 0.2038, 0.1742], ["Mg", 0.1346, 0.8814, 0.1286], ["O", 0.5082, 0.1824, 0.628], ["O", 0.5531, 0.727, 0.5442], ["O", 0.35, 0.5886, 0.4469], ["Sc", 0.0936, 0.6174, 0.4541], ["O", 0.7404, 0.2618, 0.7318], ["Mg", 0.7348, 0.4003, 0.5703], ["O", 0.6922, 0.2435, 0.4847], ["O", 0.1501, 0.73, 0.3021], ["Mg", 0.3384, 0.6956, 0.3018], ["O", 0.023, 0.3735, 0.8045], ["O", 0.2009, 0.0085, 0.258], ["O", 0.9266, 0.1148, 0.8543], ["Sc", 0.1304, 0.3321, 0.5359], ["Mg", 0.0072, 0.0483, 0.2886], ["Mg", 0.8365, 0.8419, 0.075], ["Mg", 0.9882, 0.6839, 0.9238], ["O", 0.1643, 0.283, 0.9858], ["O", 0.9319, 0.3479, 0.5689], ["O", 0.9615, 0.6714, 0.5746], ["Sc", 0.1974, 0.8814, 0.4066], ["O", 0.6583, 0.9562, 0.5199], ["Mg", 0.4433, 0.0962, 0.9408], ["Sc", 0.1989, 0.1532, 0.1014], ["O", 0.5022, 0.6217, 0.0499], ["O", 0.2437, 0.2893, 0.2331], ["Sc", 0.3465, 0.1079, 0.6408], ["Sc", 0.0291, 0.9699, 0.8523], ["O", 0.677, 0.0119, 0.7646], ["O", 0.4332, 0.128, 0.3402], ["Sc", 0.3937, 0.9758, 0.2383], ["Mg", 0.9323, 0.2357, 0.7151], ["O", 0.3069, 0.2927, 0.4862], ["O", 0.1364, 0.1993, 0.6649], ["O", 0.6886, 0.4903, 0.1709], ["O", 0.5542, 0.2247, 0.8895], ["O", 0.8415, 0.6816, 0.1495], ["Sc", 0.4671, 0.2411, 0.2085], ["O", 0.7549, 0.0196, 0.0225], ["Mg", 0.6959, 0.0451, 0.1906], ["O", 0.1929, 0.7618, 0.5316], ["Sc", 0.3056, 0.4323, 0.3618], ["O", 0.3127, 0.0934, 0.8104], ["O", 0.5749, 0.9113, 0.2137], ["Sc", 0.5756, 0.8205, 0.3883], ["O", 0.764, 0.7761, 0.4048], ["O", 0.0506, 0.4579, 0.1233], ["O", 0.4123, 0.9243, 0.6599], ["Sc", 0.9774, 0.506, 0.6839], ["O", 0.8843, 0.0862, 0.5783], ["Sc", 0.7126, 0.5948, 0.0336], ["O", 0.8674, 0.3335, 0.2916], ["O", 0.1257, 0.4427, 0.39], ["Mg", 0.2546, 0.1568, 0.375], ["O", 0.7197, 0.5388, 0.4562], ["Sc", 0.7228, 0.1647, 0.8837], ["O", 0.4874, 0.3924, 0.3335], ["O", 0.8388, 0.2728, 0.0111], ["O", 0.1008, 0.7178, 0.0578], ["O", 0.0185, 0.9381, 0.4342], ["O", 0.3566, 0.3863, 0.7906], ["Sc", 0.0738, 0.0485, 0.5735], ["Mg", 0.723, 0.5945, 0.8018], ["Sc", 0.7738, 0.6738, 0.5685], ["Mg", 0.1019, 0.7526, 0.6679], ["O", 0.5438, 0.6586, 0.3068], ["Mg", 0.5351, 0.5502, 0.4662], ["O", 0.118, 0.011, 0.002], ["O", 0.059, 0.1957, 0.4095], ["Sc", 0.4468, 0.4603, 0.9434], ["O", 0.6824, 0.7714, 0.9878], ["O", 0.7179, 0.7594, 0.7307], ["Sc", 0.0228, 0.633, 0.1914], ["Sc", 0.3238, 0.8942, 0.796], ["Mg", 0.7397, 0.88, 0.8662], ["O", 0.3397, 0.8164, 0.1351], ["O", 0.381, 0.103, 0.1002], ["Sc", 0.5041, 0.5166, 0.1984], ["O", 0.7966, 0.5298, 0.6755], ["O", 0.9155, 0.8487, 0.9122]]}, "run_times": ["r²SCAN and HSE06 on the channel's crystal in our DFT code (8 atoms): 296 s on 16 vCPUs (Intel Xeon).", "melt, quench and vibrations of the glass with PET-MAD, 6 runs (115 atoms): 2,374 to 2,617 s each on 4 vCPUs (AMD EPYC).", "r²SCAN relaxation of the glass in our DFT code, 6 runs (115 atoms): 91 to 563 s each on 16 vCPUs (AMD EPYC, Intel Xeon).", "levels of the glass in our DFT code, once with HSE06 and twice with dielectric-dependent PBE0, 6 runs (115 atoms): 310 to 725 s each on 16 vCPUs (AMD EPYC, Intel Xeon).", "melt and quench of the insulator on the channel with PET-MAD, 10 runs (284 atoms): 1,223 to 1,966 s each on 16 vCPUs (AMD EPYC).", "r²SCAN relaxation of the stack in our DFT code, 10 runs (284 atoms): 447 to 1,170 s each on 16 vCPUs (AMD EPYC, Intel Xeon)."]}